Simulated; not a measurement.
{"formula": "Bi3InO6", "space_group": "R-3", "property": "Bader charges", "method": {"name": "r²SCAN, with Bader's analysis of the density", "program": "our DFT code", "known_error": "In our tests on over 100 crystals, our DFT code's and VASP's mean charges of an element differed by 0.01 e in the median, and by about 0.3 e at most, in perchlorates, where our DFT code's match a calculation with all the electrons."}, "notes": ["Sites are numbered by element in the order of the structure's list, and are given only where an element's atoms differ by 0.05 e or more.", "A Bader charge is not an oxidation state: in a salt it's usually smaller, and in an alloy it also counts how the atoms share the space.", "Our own script averages the atoms' charges, and gives any maximum of the density on a bond between two like atoms of a non-metal or metalloid to those atoms.", "The values leave out spin–orbit coupling.", "The remaining notes are on the crystal's structure and ground state.", "With spin–orbit coupling a gap in r²SCAN is usually too narrow, so it needn't be nearer the real one than the gap without."], "values": {"mean_charges_e": {"Bi": 1.9, "In": 1.96, "O": -1.28}, "charges_of_unlike_sites_e": {"In1": 1.9, "In2": 2.01}, "mean_basin_volumes_Å3": {"Bi": 20.4, "In": 11.7, "O": 15.4}}, "structure": {"cell": {"a": 10.327, "c": 10.749}, "sites": [["Bi", "18f", 0.05, 0.2571, 0.2031], ["In", "3a", 0, 0, 0], ["In", "3b", 0, 0, 0.5], ["O", "18f", 0.0202, 0.1725, 0.8715], ["O", "18f", 0.0562, 0.2017, 0.3936]], "relaxed_in": "r²SCAN", "starting_structure": "a calculated one from the Alexandria database"}, "ground_state": {"method": "r²SCAN", "program": "our DFT code", "energy_above_hull_meV_per_atom": 59, "magnetic_order": "none"}, "notes_on_the_results": {"notes": ["The remaining notes are on the crystal's structure and ground state.", "Without spin–orbit coupling, a wide gap in r²SCAN of an oxide of Bi is typically within about 10% of the measured edge of absorption."]}, "run_times": {"this_property": ["Our DFT code, r²SCAN single point with Bader charges (20 atoms, 128 k-points): 16 s on 16 vCPUs (AMD EPYC)."]}}